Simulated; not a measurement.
{"formula": "Pu2AsS", "space_group": "R-3m", "property": "magnetic ground state among collinear orders", "method": {"name": "r²SCAN", "program": "dft", "known_error": "On compounds of Ce, Yb and the actinides in our tests, it told rightly whether a magnet has a net moment or is an antiferromagnet in 29 of 41, and gave moments to 30 of 43 that have no magnetic order."}, "notes": ["The moments are spins alone, and a site's is that within a sphere whose radius is about 0.4 of its atom's shortest bond.", "The values with spin–orbit coupling rest on a further run, with no atom moved and the spins started along c. All the others leave it out. A small change in an actinide's spin doesn't show that the coupling matters little.", "A partly filled 5f shell has several states in r²SCAN, and a calculation can end in one that is up to 0.1 eV per atom above the lowest, with another gap and another ranking of the magnetic orders. In our tests, r²SCAN's volumes for metals with moments on plutonium ran from 6% too small to 10% too large.", "The moments on plutonium are the spins alone, without the orbital moment, which opposes the spin and is usually as large or larger. The real moments on plutonium, and their order, may be quite different, and in many such metals they vanish. With five 5f electrons plutonium's real moment is about 1 μB at most, and with six it is zero, so a larger spin here doesn't mean a larger real moment.", "The fillings of the 5f orbitals in these states weren't compared, so some of the difference between them may not be a coupling of the spins.", "DFT can miss strong correlation in the 5f bands of plutonium, so the real states at the Fermi level may be quite different.", "r²SCAN can give a metal moments that are too large, or that the real one lacks, and can choose the wrong order."], "caution": "Some of these results are doubtful; see the notes after them.", "structure": {"cell": {"a": 4.064, "c": 20.304}, "sites": [["Pu", "6c", 0, 0, 0.2487], ["As", "3a", 0, 0, 0], ["S", "3b", 0, 0, 0.5]], "relaxed_in": "r²SCAN", "starting_structure": "a calculated one from the Alexandria database"}, "values": {"magnetic_order": "antiferromagnetic", "kind_of_order_is_decided_in_this_method": true, "net_moment_μB_per_formula_unit": 0.0, "site_moments_μB": {"Pu": [4.86, -4.86], "As": [0.16, -0.16]}, "with_spin_orbit": {"sizes_of_spin_moments_μB": {"Pu": 4.64, "As": 0.14}}, "without_it_on_the_same_k_points": {"sizes_of_spin_moments_μB": {"Pu": 4.86, "As": 0.16}}, "list_of_orders": [{"order": "the ground state's order (spins opposed in all of the Pu–Pu pairs at 4.06 Å, none at 4.19 Å and all at 5.78 Å)", "energy_meV_per_magnetic_atom": -111}, {"order": "spins opposed in none of the Pu–Pu pairs at 4.06 Å, all at 4.19 Å and none at 5.78 Å", "energy_meV_per_magnetic_atom": -107}, {"order": "spins opposed in all of the Pu–Pu pairs at 4.06 Å, all at 4.19 Å and all at 5.78 Å", "energy_meV_per_magnetic_atom": -78}, {"order": "spins opposed in 1/3 of the Pu–Pu pairs at 4.06 Å, 1/3 at 4.19 Å and all at 5.78 Å", "energy_meV_per_magnetic_atom": -75}, {"order": "parallel spins", "energy_meV_per_magnetic_atom": 0}]}, "ground_state": {"method": "r²SCAN", "program": "dft", "energy_above_hull_meV_per_atom": 13}, "notes_on_the_results": {"notes": ["By their coarse meshes of k-points, the list's energies can be several meV off.", "Spins are opposed in 1/3 of the Pu–Pu pairs at 4.07 Å and in none at 4.16 Å. The spins form (001) layers 3.4 Å apart, two up and two down. The pairs that S bridges at over 140° are Pu–S–Pu at 5.75 Å (180°), all opposed.", "This is the lowest state found from eight collinear starts. The list's distances and energies, per Pu, are from rougher runs with fewer k-points, on the structure relaxed from parallel spins. With the two compared states relaxed and with the full k-points, this state lies 119 meV per Pu below parallel spins. The list leaves out further states, from −56 up."]}}